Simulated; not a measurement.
{"title": "First ligand exchange, on hydroxylated α-Al₂O₃(0001), with 15.3 bridging OH per nm²: MoCl₅ binds at O–H and loses Cl as HCl", "sort": "first ligand exchange", "process": "Steps of this sort occur in a precursor's half-cycle of atomic layer deposition. These molecules and this surface are one of many combinations that were calculated for comparison, and need not be a working process.", "equation": "O–H* + MoCl₅ → O–MoCl₄* + HCl", "notation": "A star marks what is bound to the surface.", "surface": "hydroxylated α-Al₂O₃(0001), with 15.3 bridging OH per nm²", "molecules": ["MoCl₅, molybdenum pentachloride", "HCl, hydrogen chloride"], "series": [{"series": "on several surfaces: MoCl₅ binds at X–H and loses Cl as HCl", "what_changes": "the surface", "here": "hydroxylated α-Al₂O₃(0001), with 15.3 bridging OH per nm²"}, {"series": "on hydroxylated α-Al₂O₃(0001), with 15.3 bridging OH per nm²: MCl₅ binds at O–H and loses Cl as HCl", "what_changes": "the central atom M", "here": "Mo"}, {"series": "on hydroxylated α-Al₂O₃(0001), with 15.3 bridging OH per nm²: a precursor of Mo binds at O–H and loses Cl as HCl", "what_changes": "the rest of the precursor", "here": "MoCl₅"}, {"series": "on hydroxylated α-Al₂O₃(0001), with 15.3 bridging OH per nm²: MoCl₅ loses one Cl after another, the first as it arrives from the gas", "what_changes": "the number of ligands already lost", "here": 0}], "method": {"slab": "The slab was cut from the bulk crystal, with 4 Al–O₃–Al layers, of which the lowest is held. Each outer Al was replaced by three H. Its back is bare and relaxed. The cell has r²SCAN+rVV10's own lattice constants. For this record DFT relaxed all but the 35 held atoms of the slab's 154 (Al₄₉H₂₁O₈₄), in a periodic cell of 12.58 by 12.58 Å at 120° (1.37 nm²) that is 25 Å high.", "dft": "Plane-wave PAW DFT in our DFT code, with a cutoff of 540 eV (around which the plane waves fade out), the Γ point alone, Gaussian smearing of 0.01 eV and a dipole correction. Each gas is one molecule in a box, at the same cutoff. Structures were converged on r²SCAN+rVV10's own forces, to 0.03 eV/Å unless a doubt says otherwise, by our optimiser, in which a learned potential only chooses the next point. Each energy is then a single point with a search for lower electronic states, magnetic ones included. The values in HSE06-D3(BJ), rev-vdW-DF2 and RPBE are such single points on r²SCAN+rVV10's structures, and not those methods' own minima or saddles. RPBE has no dispersion term, so can put a state that dispersion binds, as it does a large adsorbed molecule, far too high.", "search": "Paths were searched with the potential PET-MAD (PET-MAD-S 1.6, learned from r²SCAN without spin), with D3(BJ) added. From 28 choices of reacting atoms it relaxed 198 poses with the bonds half made, tried to climb from 32 of them to saddles, and drove the bonds from 20 other starts, and found 32 paths, repeats included. The choices were of these sorts: at an OH bonded to two Al, with that group's own hydrogen; at an OH bonded to two Al, with the proton of a neighbour, an OH bonded to two Al; at an OH bonded to two Al, with that group's own hydrogen, from a start that also touches an OH bonded to two Al. A second learned potential made 172 further searches for saddles and relaxed 200 poses of the adsorbed gas. The path that is given began as the second potential's proposal. 3 of the lowest paths were then tried in DFT. The record gives one that runs downhill from the gas if there is one, and otherwise the lowest, preferring those without side reactions. Each saddle has a negative curvature in DFT, and was followed down on both sides. A lower path, or another reaction altogether, may exist. Any barrier between the gas and the path's start wasn't searched for in DFT.", "zero_point_terms": "They are harmonic, from the vibrations of 14 atoms at and around the reacting bonds, with all the others held. Each is for r²SCAN+rVV10's own states, and needn't suit a method whose value is between others.", "warnings": "The optimiser's points go through the program's interface for dynamics, which can warn of a trajectory's energy whenever the search jumps to an unrelated structure. A real change of electronic state at a given structure shows against its single point, and is then listed as a doubt."}, "known_errors": ["This sort of step missed our check against measurements. Against 4 measured apparent activation energies, of silanes with silica's OH and of water with Al–CH₃, with zero-point terms added, r²SCAN+rVV10 was off by 0.27 eV on average (31% of their mean size), and too low in 2. On the same structures the error was 0.26 eV (30%) in HSE06-D3(BJ), 0.28 eV (33%) in rev-vdW-DF2, 0.48 eV (56%) in RPBE. Of 5 differences over 0.3 eV between those cases, r²SCAN+rVV10 had the right sign in 3, and was off by 0.45 eV (55%) on average. One reference was measured in supercritical CO₂, and one is our slope through two measured rates. No barrier of a metal precursor, or on a nitride, was checked. As a rough test of energies, one molecule's ligand exchanges in r²SCAN+rVV10 released this share of a whole cycle's measured heat, which includes the film's condensation: 72% for Al₂O₃.", "In 97 random steps of this kind, searched with one potential, a second search with twice the tries found a path more than 0.1 eV lower, or one with no barrier, in 16, where barriers averaged 0.9 eV. Three slower ones hadn't ended, and neither search can find a mechanism that wasn't among its routes.", "On our structures, mostly of non-metals, VASP's single points repeated 133 of r²SCAN+rVV10's barriers to 0.008 eV on average (1% of their mean size), and 159 reaction energies to 0.012 eV (1%). A finer k-mesh moved such values by under 0.01 eV on average (under 1%), and by 0.17 eV at most.", "Energies are electronic ones, extrapolated to no smearing, with no zero-point, thermal or entropy terms and no spin–orbit coupling. They hold for this slab and coverage, and the slab's size wasn't varied for this case."], "reacting_bonds": {"site_and_mechanism": "at an OH bonded to two Al, with the proton of a neighbour, an OH bonded to two Al", "bonds_to_form": ["H144–Cl157", "Mo155–O128"], "bonds_to_break": ["O124–H144"], "pairs_that_the_search_drew_together": ["H151–O124"], "bonds_free_to_break_or_stay": ["Mo155–Cl157", "O128–H151"]}, "outcome": "Two saddles were found on the path. The path's largest rise is from intermediate 1 to the products apart.", "values": [{"quantity": "barrier", "definition": "The energy of saddle 2 less that of intermediate 1. It's the path's largest rise from a minimum to a later saddle.", "eV": {"r²SCAN+rVV10": 0.58, "HSE06-D3(BJ)": 0.53, "rev-vdW-DF2": 0.55, "RPBE": 0.17}, "agreement": "The slab's 3 methods with dispersion span 0.05 eV, or 9% of r²SCAN+rVV10's value.", "zero_point_term_to_add_eV": {"r²SCAN+rVV10": -0.09}}, {"quantity": "saddle's energy from the gas", "definition": "The energy of saddle 1 less that of the reactants apart. It's negative where the saddle lies below the gas's level.", "eV": {"r²SCAN+rVV10": -1.16, "HSE06-D3(BJ)": -1.42, "rev-vdW-DF2": -1.08, "RPBE": 0.13}, "agreement": "The slab's 3 methods with dispersion agree on the sign, and span 0.34 eV, or 29% of r²SCAN+rVV10's value. RPBE, without dispersion, has the opposite sign to r²SCAN+rVV10.", "zero_point_term_to_add_eV": {"r²SCAN+rVV10": -0.11}}, {"quantity": "reverse barrier, out of an earlier well", "definition": "The energy of saddle 1 less that of intermediate 1. It's the largest such rise on the way back from the path's end. Intermediate 1 comes before the step's own change is complete, and from the path's end back to it the largest rise is only 0.28 eV in r²SCAN+rVV10.", "eV": {"r²SCAN+rVV10": 0.79, "HSE06-D3(BJ)": 0.83, "rev-vdW-DF2": 0.76, "RPBE": 0.58}, "agreement": "The slab's 3 methods with dispersion span 0.07 eV, or 9% of r²SCAN+rVV10's value.", "zero_point_term_to_add_eV": {"r²SCAN+rVV10": -0.09}}, {"quantity": "largest rise", "definition": "Each method's own largest rise from one state to a later one, between the reactants and the products, among the states that it calculated. In r²SCAN+rVV10 it's from intermediate 1 to the products apart.", "eV": {"r²SCAN+rVV10": 0.77, "HSE06-D3(BJ)": 0.67, "rev-vdW-DF2": 0.75, "RPBE": 0.17}, "agreement": "The slab's 3 methods with dispersion span 0.10 eV, or 13% of r²SCAN+rVV10's value.", "zero_point_term_to_add_eV": {"r²SCAN+rVV10": -0.12}}, {"quantity": "adsorption energy", "definition": "The energy of the path's start less that of the reactants apart. It's negative where the gas binds. The value includes a change of the surface's own, in which Al100–O128 and Al109–O128 parted. Only places near the reacting sites were searched.", "eV": {"r²SCAN+rVV10": -1.27, "HSE06-D3(BJ)": -1.51, "rev-vdW-DF2": -1.18, "RPBE": 0.06}, "agreement": "The slab's 3 methods with dispersion agree on the sign, and span 0.33 eV, or 26% of r²SCAN+rVV10's value. RPBE, without dispersion, has the opposite sign to r²SCAN+rVV10.", "zero_point_term_to_add_eV": {"r²SCAN+rVV10": -0.04}}, {"quantity": "reaction energy", "definition": "The energy of the products apart less that of the reactants apart. It's negative where the step releases energy. The surface after was relaxed from this path's end, and may not be in its lowest form.", "eV": {"r²SCAN+rVV10": -1.19, "HSE06-D3(BJ)": -1.59, "rev-vdW-DF2": -1.09, "RPBE": -0.37}, "agreement": "The slab's 3 methods with dispersion agree on the sign, and span 0.50 eV, or 42% of r²SCAN+rVV10's value. RPBE, without dispersion, has the same sign as r²SCAN+rVV10.", "zero_point_term_to_add_eV": {"r²SCAN+rVV10": -0.14}}, {"quantity": "reaction energy to the lowest product found", "definition": "The same equation's energy, to the lowest product of a separate search over sites and conformers, which a learned potential proposed and DFT relaxed. No path to that product was calculated. This case's series take this value. Its route or site, before it relaxed: at an OH bonded to two Al, with that group's own hydrogen, from a start that also touches an OH bonded to two Al. In it O119 is bonded to Mo155 and Al108; O127 is bonded to H150, Al108 and Al99; Mo155 is bonded to O119, Cl156, Cl159, Cl160 and Cl158.", "eV": {"r²SCAN+rVV10": -1.25, "HSE06-D3(BJ)": -1.66, "rev-vdW-DF2": -1.14, "RPBE": -0.39}, "agreement": "The slab's 3 methods with dispersion agree on the sign, and span 0.52 eV, or 42% of r²SCAN+rVV10's value. RPBE, without dispersion, has the same sign as r²SCAN+rVV10."}, {"quantity": "reaction energy before anything leaves", "definition": "The energy of the path's end less that of the reactants apart.", "eV": {"r²SCAN+rVV10": -1.66, "HSE06-D3(BJ)": -2.06, "rev-vdW-DF2": -1.52, "RPBE": -0.29}, "agreement": "The slab's 3 methods with dispersion agree on the sign, and span 0.54 eV, or 33% of r²SCAN+rVV10's value. RPBE, without dispersion, has the same sign as r²SCAN+rVV10.", "zero_point_term_to_add_eV": {"r²SCAN+rVV10": -0.08}}, {"quantity": "desorption energy of what leaves", "definition": "The energy of the products apart less that of the path's end. It includes the surface's relaxation afterwards, and no barrier to it was searched for.", "eV": {"r²SCAN+rVV10": 0.47, "HSE06-D3(BJ)": 0.47, "rev-vdW-DF2": 0.43, "RPBE": -0.08}, "agreement": "The slab's 3 methods with dispersion agree on the sign, and span 0.04 eV, or 9% of r²SCAN+rVV10's value. RPBE, without dispersion, has the opposite sign to r²SCAN+rVV10.", "zero_point_term_to_add_eV": {"r²SCAN+rVV10": -0.06}}], "rate_constants": {"about": "log₁₀ of rates in s⁻¹ over one saddle at one site, by harmonic transition-state theory. Each takes its method's energies, and r²SCAN+rVV10's quantum vibrations of the atoms that the zero-point terms cover, with those under 50 cm⁻¹ raised to that. The spread is that of the methods with dispersion. It isn't the whole error, since tunnelling, other paths, anharmonic motion and the other atoms' entropy are left out. None is given where a barrier is too low for the theory, or from a molecule that the method binds by under 3kT. They haven't been checked against measurements, and aren't rates of growth or etching.", "tables": [{"of": "From intermediate 1 over saddle 2. Another stretch of the step rises by more than this barrier, so the whole step can be slower.", "rates": [{"celsius": 100, "log10_per_second": {"r²SCAN+rVV10": 6.8, "HSE06-D3(BJ)": 7.3, "rev-vdW-DF2": 7.1, "RPBE": null}, "spread_in_decades": 0.5}, {"celsius": 200, "log10_per_second": {"r²SCAN+rVV10": 8.2, "HSE06-D3(BJ)": 8.7, "rev-vdW-DF2": 8.5, "RPBE": null}, "spread_in_decades": 0.5}, {"celsius": 300, "log10_per_second": {"r²SCAN+rVV10": 9.2, "HSE06-D3(BJ)": 9.6, "rev-vdW-DF2": 9.4, "RPBE": null}, "spread_in_decades": 0.4}, {"celsius": 400, "log10_per_second": {"r²SCAN+rVV10": 9.9, "HSE06-D3(BJ)": 10.2, "rev-vdW-DF2": 10.0, "RPBE": null}, "spread_in_decades": 0.3}]}, {"of": "Backwards from intermediate 1 over saddle 1.", "rates": [{"celsius": 100, "log10_per_second": {"r²SCAN+rVV10": 3.5, "HSE06-D3(BJ)": 2.9, "rev-vdW-DF2": 4.0, "RPBE": null}, "spread_in_decades": 1.1}, {"celsius": 200, "log10_per_second": {"r²SCAN+rVV10": 5.5, "HSE06-D3(BJ)": 5.1, "rev-vdW-DF2": 5.9, "RPBE": null}, "spread_in_decades": 0.8}, {"celsius": 300, "log10_per_second": {"r²SCAN+rVV10": 6.9, "HSE06-D3(BJ)": 6.5, "rev-vdW-DF2": 7.2, "RPBE": null}, "spread_in_decades": 0.7}, {"celsius": 400, "log10_per_second": {"r²SCAN+rVV10": 7.8, "HSE06-D3(BJ)": 7.5, "rev-vdW-DF2": 8.1, "RPBE": null}, "spread_in_decades": 0.6}]}]}, "states": {"about": "All of these are r²SCAN+rVV10's, unless a key names another method. An atom's number is its place in the cell, and a bonded neighbour is any atom within about 1.3 times the sum of the covalent radii, which at a saddle can be a mere contact. Energies count from the surface before the step, with any arriving gas far away. An imaginary wavenumber is from DFT's curvature along a direction that the optimiser's model gave, so its size is a lower limit. Stiff vibrations are the harmonic ones above 1300 cm⁻¹, of the atoms around the reacting bonds alone. Atoms' moments are Hirshfeld's. A slab's gap and edges are those of the whole thin slab at its k-points, surface states and underside included, so they aren't the material's own. Where a molecule has no bound empty level, its LUMO is a state of its box. The dipole is the whole cell's, and is positive where its positive end is on top.", "in_order": [{"state": "the surface before the step", "is": "a minimum", "lengths_Å": {"O124–H144": 0.96, "H151–O124": 2.08, "O128–H151": 0.97}, "stiff_vibrations_per_cm": [3614, 3893], "bonded_neighbours_Å": {"O124": "H144 0.96, Al110 1.82, Al103 1.93", "O128": "H151 0.97, Al109 1.82, Al100 1.93", "H144": "O124 0.96", "H151": "O128 0.97"}, "bader_charges_e": {"O124": -1.44, "O128": -1.5, "H144": 0.57, "H151": 0.62}, "gap_eV": {"r²SCAN+rVV10": 5.0, "HSE06-D3(BJ)": 5.69}, "band_edges_from_the_vacuum_eV": {"r²SCAN+rVV10": {"highest_filled": -5.57, "lowest_empty": -0.57}, "HSE06-D3(BJ)": {"highest_filled": -6.32, "lowest_empty": -0.63}}, "dipole_e_Å": 0.84}, {"state": "the arriving gas", "is": "a molecule of MoCl₅", "lengths_Å": {"Mo155–Cl157": 2.31}, "bonded_neighbours_Å": {"Mo155": "Cl160 2.22, Cl159 2.23, Cl156 2.24, Cl158 2.31, Cl157 2.31", "Cl157": "Mo155 2.31"}, "bader_charges_e": {"Mo155": 2.08, "Cl157": -0.46}, "moments_muB": {"molecule": 1.0, "Mo155": 0.79}, "homo_lumo_gap_eV": {"r²SCAN+rVV10": 0.49, "HSE06-D3(BJ)": 1.65}}, {"state": "the path's start", "is": "a minimum", "energy_eV": -1.27, "lengths_Å": {"H144–Cl157": 2.12, "Mo155–O128": 1.91, "O124–H144": 0.97, "H151–O124": 2.4, "Mo155–Cl157": 2.38, "O128–H151": 1.03}, "stiff_vibrations_per_cm": [2483, 3666], "bonded_neighbours_Å": {"O124": "H144 0.97, Al110 1.78, Al103 1.86", "O128": "H151 1.03, Mo155 1.91", "H144": "O124 0.97", "H151": "O128 1.03", "Mo155": "O128 1.91, Cl158 2.28, Cl160 2.36, Cl157 2.38, Cl159 2.38, Cl156 2.39", "Cl157": "Mo155 2.38"}, "bader_charges_e": {"O124": -1.49, "O128": -1.17, "H144": 0.61, "H151": 0.66, "Mo155": 2.25, "Cl157": -0.55, "sum over the atoms from the gas": -0.38}, "moments_muB": {"cell": 1.0, "Mo155": 0.83}, "gap_eV": {"r²SCAN+rVV10": 0.72, "HSE06-D3(BJ)": 1.91}, "dipole_e_Å": -0.56, "other_bonds_since_the_reactants": "Al100–O128 and Al109–O128 parted"}, {"state": "saddle 1", "is": "a saddle", "energy_eV": -1.16, "lengths_Å": {"H144–Cl157": 2.04, "Mo155–O128": 1.81, "O124–H144": 0.99, "H151–O124": 1.32, "Mo155–Cl157": 2.45, "O128–H151": 1.15}, "angles_deg": {"O124–H144–Cl157": 149, "Mo155–Cl157–H144": 97, "Cl157–Mo155–O128": 86, "H151–O128–Mo155": 128}, "imaginary_wavenumber_per_cm": 484, "stiff_vibrations_per_cm": [1527, 3318], "bonded_neighbours_Å": {"O124": "H144 0.99, Al110 1.85, Al103 2.01", "O128": "H151 1.15, Mo155 1.81", "H144": "O124 0.99", "H151": "O128 1.15", "Mo155": "O128 1.81, Cl158 2.29, Cl160 2.36, Cl156 2.39, Cl159 2.43, Cl157 2.45", "Cl157": "Mo155 2.45"}, "bader_charges_e": {"O124": -1.42, "O128": -1.05, "H144": 0.61, "H151": 0.65, "Mo155": 2.26, "Cl157": -0.59}, "moments_muB": {"cell": 1.0, "Mo155": 0.84}, "gap_eV": {"r²SCAN+rVV10": 1.13, "HSE06-D3(BJ)": 2.35}, "dipole_e_Å": -0.92, "other_bonds_since_the_reactants": "Al100–O128 and Al109–O128 parted"}, {"state": "intermediate 1", "is": "a minimum", "energy_eV": -1.96, "lengths_Å": {"H144–Cl157": 1.87, "Mo155–O128": 1.78, "O124–H144": 1.01, "H151–O124": 1.02, "Mo155–Cl157": 2.45, "O128–H151": 2.57}, "stiff_vibrations_per_cm": [1663, 2683, 2892], "bonded_neighbours_Å": {"O124": "H144 1.01, H151 1.02, Al110 1.93, Al103 2.05", "O128": "Mo155 1.78, Al109 2.10", "H144": "O124 1.01", "H151": "O124 1.02", "Mo155": "O128 1.78, Cl158 2.33, Cl160 2.39, Cl156 2.40, Cl159 2.43, Cl157 2.45", "Cl157": "Mo155 2.45"}, "bader_charges_e": {"O124": -1.41, "O128": -1.05, "H144": 0.62, "H151": 0.66, "Mo155": 2.25, "Cl157": -0.59}, "moments_muB": {"cell": 1.0, "Mo155": 0.85}, "gap_eV": {"r²SCAN+rVV10": 1.49, "HSE06-D3(BJ)": 2.74}, "dipole_e_Å": -1.01, "other_bonds_since_the_reactants": "Al100–O128 parted"}, {"state": "saddle 2", "is": "a saddle", "energy_eV": -1.38, "lengths_Å": {"H144–Cl157": 1.44, "Mo155–O128": 1.71, "O124–H144": 1.32, "H151–O124": 0.98, "Mo155–Cl157": 3.5, "O128–H151": 2.42}, "angles_deg": {"O124–H144–Cl157": 174, "Mo155–Cl157–H144": 87, "Cl157–Mo155–O128": 78, "H151–O128–Mo155": 129}, "imaginary_wavenumber_per_cm": 73, "stiff_vibrations_per_cm": [1329, 3393], "bonded_neighbours_Å": {"O124": "H151 0.98, Al110 1.85, Al103 1.94", "O128": "Mo155 1.71", "H144": "Cl157 1.44", "H151": "O124 0.98", "Mo155": "O128 1.71, Cl158 2.29, Cl160 2.29, Cl156 2.40, Cl159 2.42", "Cl157": "H144 1.44"}, "bader_charges_e": {"O124": -1.44, "O128": -0.91, "H144": 0.5, "H151": 0.64, "Mo155": 2.22, "Cl157": -0.6}, "moments_muB": {"cell": 1.0, "Mo155": 0.83}, "gap_eV": {"r²SCAN+rVV10": 1.81, "HSE06-D3(BJ)": 3.03}, "dipole_e_Å": -0.89, "other_bonds_since_the_reactants": "Al100–O128 and Al109–O128 parted"}, {"state": "the path's end", "is": "a minimum", "energy_eV": -1.66, "lengths_Å": {"H144–Cl157": 1.35, "Mo155–O128": 1.71, "O124–H144": 1.66, "H151–O124": 0.97, "Mo155–Cl157": 4.64, "O128–H151": 2.51}, "stiff_vibrations_per_cm": [2108, 3550], "bonded_neighbours_Å": {"O124": "H151 0.97, Al110 1.83, Al103 1.95", "O128": "Mo155 1.71, Al109 2.12", "H144": "Cl157 1.35", "H151": "O124 0.97", "Mo155": "O128 1.71, Cl158 2.31, Cl159 2.33, Cl160 2.33, Cl156 2.35", "Cl157": "H144 1.35"}, "bader_charges_e": {"O124": -1.46, "O128": -0.97, "H144": 0.42, "H151": 0.62, "Mo155": 2.2, "Cl157": -0.46}, "moments_muB": {"cell": 1.0, "Mo155": 0.8}, "gap_eV": {"r²SCAN+rVV10": 1.68, "HSE06-D3(BJ)": 2.92}, "dipole_e_Å": -0.46, "other_bonds_since_the_reactants": "Al100–O128 parted"}, {"state": "the surface after the step", "is": "a minimum", "lengths_Å": {"Mo155–O128": 1.7, "H151–O124": 0.97, "O128–H151": 2.45}, "stiff_vibrations_per_cm": [3674], "bonded_neighbours_Å": {"O124": "H151 0.97, Al110 1.80, Al103 1.88", "O128": "Mo155 1.70, Al109 2.16", "H151": "O124 0.97", "Mo155": "O128 1.70, Cl158 2.32, Cl159 2.33, Cl160 2.33, Cl156 2.35"}, "bader_charges_e": {"O124": -1.49, "O128": -0.95, "H151": 0.62, "Mo155": 2.2}, "moments_muB": {"cell": 1.0, "Mo155": 0.81}, "gap_eV": {"r²SCAN+rVV10": 1.78, "HSE06-D3(BJ)": 2.98}, "band_edges_from_the_vacuum_eV": {"r²SCAN+rVV10": {"highest_filled": -6.31, "lowest_empty": -4.53}, "HSE06-D3(BJ)": {"highest_filled": -7.2, "lowest_empty": -4.23}}, "dipole_e_Å": -0.23, "other_bonds_since_the_reactants": "Al100–O128 parted"}, {"state": "the leaving gas", "is": "a molecule of HCl", "lengths_Å": {"H144–Cl157": 1.28}, "stiff_vibrations_per_cm": [2970], "bonded_neighbours_Å": {"H144": "Cl157 1.28", "Cl157": "H144 1.28"}, "bader_charges_e": {"H144": 0.29, "Cl157": -0.29}, "homo_lumo_gap_eV": {"r²SCAN+rVV10": 7.77, "HSE06-D3(BJ)": 8.29}}]}, "structures": {"about": "Positions in Å of the reacting groups and the atoms that hold them, with the vacuum along +z. The slab is periodic in its plane, so two bonded atoms may be printed a cell apart. The minima and saddles are r²SCAN+rVV10's.", "the path's start": "Al103 5.41 8.31 11.40; Al109 3.63 3.02 11.68; Al110 2.72 7.78 11.73; O124 4.27 7.33 12.50; O128 3.68 4.62 13.54; H144 4.42 7.32 13.46; H151 4.54 5.03 13.14; Mo155 3.56 4.56 15.45; Cl156 5.77 3.65 15.46; Cl157 4.47 6.76 15.50; Cl158 3.62 4.63 17.73; Cl159 1.34 5.43 15.42; Cl160 2.67 2.38 15.55", "saddle 1": "Al103 5.43 8.28 11.38; Al109 3.63 3.01 11.64; Al110 2.69 7.79 11.72; O124 4.22 7.25 12.61; O128 3.65 5.11 13.63; H144 4.31 7.60 13.53; H151 4.01 6.02 13.04; Mo155 3.55 4.92 15.44; Cl156 5.84 4.23 15.53; Cl157 4.19 7.28 15.54; Cl158 3.50 5.10 17.72; Cl159 1.20 5.52 15.39; Cl160 2.94 2.65 15.52", "saddle 2": "Al103 5.44 8.32 11.37; Al109 3.63 3.01 11.67; Al110 2.71 7.76 11.71; O124 4.29 7.29 12.56; O128 3.39 4.62 13.73; H144 4.31 7.55 13.85; H151 4.60 6.36 12.58; Mo155 3.28 4.34 15.42; Cl156 5.57 3.61 15.52; Cl157 4.29 7.69 15.29; Cl158 3.58 5.29 17.47; Cl159 1.02 5.18 15.46; Cl160 2.55 2.19 15.73", "the path's end": "Al103 5.42 8.32 11.41; Al109 3.61 3.03 11.71; Al110 2.73 7.77 11.74; O124 4.27 7.36 12.65; O128 3.29 4.39 13.31; H144 4.46 7.95 14.19; H151 4.59 6.45 12.71; Mo155 3.20 4.26 15.01; Cl156 4.12 2.16 15.50; Cl157 4.71 8.63 15.33; Cl158 5.18 5.13 15.83; Cl159 2.16 6.23 15.68; Cl160 1.17 3.24 15.52"}, "notes_on_the_results": {"doubts": ["The barrier counts from intermediate 1, in which a bond has already changed, and which lies 0.68 eV below the whole adsorbed gas."]}, "run_times": ["search for the step's paths with the learned potential PET-MAD and D3(BJ) (160 atoms): 5,765 s on 16 vCPUs (AMD EPYC).", "first guesses at the step's saddles with the learned potential PET-MAD and D3(BJ) (160 atoms): 300 s on 16 vCPUs (Intel Xeon).", "searches for saddles and their ends with a learned potential, and not DFT, 3 runs (160 atoms): 34 to 375 s each on one shared H100.", "turning groups about their bonds, with no energies: 2 s on 4 vCPUs (AMD EPYC).", "relaxations with a learned potential, and not DFT, 2 runs (158 to 160 atoms): 33 to 53 s each on one shared H100.", "checks of the proposed structures with the learned potential PET-MAD and D3(BJ), 2 runs (160 atoms): 31 to 325 s each on 8 vCPUs (AMD EPYC, Intel Xeon).", "r²SCAN+rVV10 relaxation in our DFT code, with the learned potential PET-MAD choosing the steps, 10 runs (154 to 160 atoms): 34 to 1,455 s each on 16 vCPUs (AMD EPYC, Intel Xeon).", "r²SCAN+rVV10 single point in our DFT code, with a search for lower electronic states, 15 runs (154 to 160 atoms): 48 to 491 s each on 16 vCPUs (AMD EPYC, Intel Xeon).", "r²SCAN+rVV10 relaxation of a molecule in our DFT code, with the learned potential PET-MAD choosing the steps, 2 runs (2 to 6 atoms): 21 to 64 s each on 8 vCPUs (AMD EPYC).", "r²SCAN+rVV10 single point of a molecule in our DFT code, with a search for lower electronic states, 2 runs (2 to 6 atoms): 18 to 55 s each on 8 vCPUs (AMD EPYC).", "r²SCAN+rVV10 search for saddles and their ends in our DFT code, with the learned potential PET-MAD choosing the steps (160 atoms): 6,011 s on 16 vCPUs (AMD EPYC).", "search for the lowest product with the learned potential PET-MAD and D3(BJ) (160 atoms): 370 s on 16 vCPUs (AMD EPYC).", "rev-vdW-DF2 single point in our DFT code, with a search for lower electronic states, 2 runs (154 to 158 atoms): 30 to 69 s each on 16 vCPUs (AMD EPYC).", "RPBE single point in our DFT code, with a search for lower electronic states, 2 runs (154 to 158 atoms): 27 to 53 s each on 16 vCPUs (AMD EPYC).", "HSE06-D3(BJ) single point in our DFT code, with a search for lower electronic states (158 atoms): 15 s on one H200.", "ωB97M-V single point in our DFT code, with a search for lower electronic states (158 atoms): 31 s on one H200.", "rev-vdW-DF2 single point of a molecule in our DFT code, with a search for lower electronic states, 2 runs (2 to 6 atoms): 17 to 36 s each on 8 vCPUs (AMD EPYC, Intel Xeon).", "RPBE single point of a molecule in our DFT code, with a search for lower electronic states, 2 runs (2 to 6 atoms): 9 to 20 s each on 8 vCPUs (AMD EPYC, Intel Xeon).", "HSE06-D3(BJ) single point of a molecule in our DFT code, with a search for lower electronic states (6 atoms): 11 s on one H200.", "HSE06-D3(BJ) single point of a molecule in our DFT code, with a search for lower electronic states (2 atoms): 16 s on 8 vCPUs (Intel Xeon).", "HSE06-D3(BJ) single point in our DFT code, with a search for lower electronic states (154 atoms): 18 s on one H100.", "rev-vdW-DF2 single points on 6 structures in our DFT code, with a search for lower electronic states (160 atoms): 473 s on 16 vCPUs (AMD EPYC).", "RPBE single points on 6 structures in our DFT code, with a search for lower electronic states (160 atoms): 351 s on 16 vCPUs (AMD EPYC).", "HSE06-D3(BJ) single points on 6 structures in our DFT code, with a search for lower electronic states (160 atoms): 84 s on one H200.", "r²SCAN+rVV10 force constants by finite differences in our DFT code, 7 runs (154 to 160 atoms): 337 to 2,415 s each on 16 vCPUs (AMD EPYC, Intel Xeon).", "r²SCAN+rVV10 force constants by finite differences in our DFT code, 2 runs (2 to 6 atoms): 36 to 419 s each on 8 vCPUs (AMD EPYC)."]}